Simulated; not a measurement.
{"material": "amorphous SiO₂/largely crystalline HfO₂ with an oxide layer of 50% Tc and 50% Y, at 3.6×10¹⁴ cations/cm²", "family": "thinner and thicker dipole layers between amorphous silica and largely crystalline hafnia", "design": {"dopant": "Tc", "codopant": "Y", "share": 50, "cations": 4}, "added_cations_1e14_per_cm2": {"Tc": 1.81, "Y": 1.81}, "method": "Learned potentials made this structure. NEP89 quenched the two films, and PET-MAD relaxed them, and then, with every mass set to 25 u, melted the middle of the stack at 5000 K, held it at 3200 K for 4.5 ps, cooled it to 1400 K in 9 ps and then to 100 K, and relaxed it. r²SCAN at 500 eV (PAW, Γ point, dipole correction) then relaxed it for up to 12 steps, towards 0.12 eV/Å. Atoms tagged 0 stayed where the potentials put them, and those tagged 2 moved as one body. The undoped stacks' and crystalline oxides' values were calculated beforehand in the DFT code, with the same PAW files. A threshold shift is the vacuum step of a blank, which is the same stack with a layer of HfO₂, less this stack's. In trials with Tc alone, at eight cations a cell, no chain of bonds joined the silica to the hafnia in 8 of 11 cells. The shift of such a cell is that of two separate faces with the oxide between them, and not of a bonded gate stack. The blank's layer has as many cations as this one. What HSE06 adds to the blank is taken from a blank with eight. No cell was tested for whether bonds still join the silica to the hafnia.", "check_against_measurements": "At this dose the method failed its check. With La, Al and Y, mean shifts from the blank were 0.165 V off, where predicting no shift gives 0.166, though the three came out in the measured order. From the stack with no layer, which wasn't the check's zero, they were 0.05 V off. The measured values were interpolated or scaled from other doses, and the other elements and quantities are unchecked at this one. No measured shift was compared for Tc. Measured with Y alone, in other stacks: −0.14 V for 0.1 nm of its oxide, and −0.22 V for 0.7 nm (Zheng et al., IEEE Transactions on Electron Devices, 2022).", "limits": "There is no silicon channel, gate metal or fixed charge, and the layer was put at the interface by hand. The potentials have no explicit long-range electrostatics. PET-MAD's energies favour large dipoles more than r²SCAN's do, so it probably exaggerates differences between layers. The slab's free faces can set its gap. The melt's height is fixed by an assumed volume for each oxide, which the added thickness mostly repeats.", "note": "This is one small glass. Its step scatters from glass to glass by 0.6 to 1.2 V, depending on the layer, so only the mean of many is a prediction. A state's shares are as the DFT code divides it among the atoms, and another division would give other shares.", "zero_of_the_shifts": "The blank only adds HfO₂ to HfO₂, which should shift nothing, yet its vacuum step lies 0.21 ± 0.05 V from that of the stack with no layer, for an unknown cause. So the zero of these shifts is unsure by about that much, and those from the blank were mostly more negative than the measured ones.", "threshold_shift_of_all_cells_V": {"mean": -0.266, "standard_error": 0.083, "cells": 114, "mean_from_the_stack_with_no_layer": -0.044}, "r2SCAN": {"vacuum_step_hafnia_less_silica_eV": -1.148, "slab_gap_eV": 1.36, "highest_filled_state_shares": {"O": 0.95, "Si": 0.04, "Hf": 0.0, "Y": 0.01, "Tc": 0.0}, "lowest_empty_state_shares": {"O": 0.46, "Si": 0.0, "Hf": 0.04, "Y": 0.0, "Tc": 0.49}, "threshold_shift_V": -0.772, "largest_force_left_eV_per_angstrom": 0.107, "dopants": {"Tc": {"effective_coordination_number": 4.6, "oxygen_bond_angstrom": 1.763, "share_of_its_oxygens_on_Si": 0.0, "share_of_its_oxygens_on_Hf": 0.8}, "Y": {"effective_coordination_number": 4.82, "oxygen_bond_angstrom": 2.235, "share_of_its_oxygens_on_Si": 0.58, "share_of_its_oxygens_on_Hf": 0.42}}, "Si_O_Si_bridges": 44, "oxygens_on_one_Si": 8, "O_O_bonds": 0}, "structure_from_the_learned_potentials": {"cell_angstrom": [10.5, 10.5, 29.0], "elements": "O O O O O O O O Si O Si O O O Si O Si O O Si O Si O O Si Si Si O O O Si O O O Si O Si O O O Si O O O O O O O O Si Si Si Si O Si O O O O Si O O Si O Si O Si O O O Si Si Hf O O Hf Hf O O O O Hf O O O O O Hf O Hf O O O O Hf O O Hf O Hf O Hf O O O O O O Hf O O O O Hf Hf Hf O Hf O O Hf O O O Hf O Hf O O O Hf Hf O O Hf O Hf O O O Hf O Hf O Y O Tc O O O O Y O O O O Tc O", "tags": "00101010110110110010100000011110010101010110100010100010111100111010101121212222121221211112112121121212221122221211212211212212212211211112121111111111111111", "positions_angstrom": [[5.346, 7.885, 5.719], [6.791, 5.822, 6.12], [9.178, 9.484, 9.634], [0.037, 2.566, 6.935], [7.337, 6.612, 12.169], [3.437, 4.273, 8.354], [10.493, 7.247, 11.677], [1.665, 0.792, 5.967], [5.326, 9.081, 14.137], [7.359, 0.609, 10.966], [1.586, 2.216, 6.729], [7.468, 4.717, 10.345], [1.511, 9.989, 9.759], [2.336, 8.826, 7.465], [8.286, 0.401, 9.619], [4.228, 2.425, 9.964], [7.77, 0.373, 6.567], [4.191, 5.452, 6.095], [6.092, 4.406, 12.674], [1.474, 7.513, 7.942], [5.368, 1.798, 12.451], [8.383, 5.905, 6.389], [7.542, 0.557, 8.163], [5.347, 9.317, 7.915], [9.937, 8.491, 6.179], [5.214, 8.133, 9.03], [2.143, 9.734, 6.104], [1.593, 5.264, 11.531], [5.29, 8.225, 12.702], [3.863, 8.592, 9.845], [10.488, 10.315, 10.228], [5.153, 6.782, 8.114], [8.458, 3.424, 8.254], [3.175, 3.052, 12.24], [2.932, 2.97, 9.169], [7.788, 8.988, 12.225], [5.375, 6.476, 6.517], [8.802, 4.792, 12.801], [8.534, 5.994, 8.014], [3.442, 0.383, 11.307], [9.028, 3.075, 6.756], [0.312, 8.472, 13.885], [9.967, 5.205, 9.892], [8.937, 9.77, 6.268], [2.281, 8.609, 11.901], [9.098, 7.178, 5.642], [3.725, 9.862, 5.663], [1.899, 6.135, 7.162], [9.734, 1.241, 9.876], [8.52, 4.809, 9.124], [6.594, 7.977, 11.774], [2.922, 4.879, 6.923], [5.168, 9.394, 6.287], [10.449, 7.977, 7.633], [0.74, 8.592, 12.344], [0.84, 8.941, 5.4], [6.34, 8.027, 10.173], [1.664, 3.152, 10.144], [0.06, 9.971, 11.822], [1.735, 3.646, 11.676], [6.382, 10.398, 5.854], [2.355, 1.893, 8.115], [2.836, 9.533, 10.668], [3.848, 9.669, 14.482], [7.44, 0.077, 12.566], [8.192, 1.866, 6.059], [4.131, 1.861, 11.493], [2.261, 3.598, 6.131], [1.439, 7.043, 9.508], [8.988, 4.465, 5.904], [0.594, 6.137, 10.575], [7.418, 4.938, 11.997], [3.87, 2.465, 23.175], [8.586, 8.249, 18.029], [2.581, 4.218, 23.545], [7.661, 2.389, 19.504], [1.205, 4.217, 22.075], [0.083, 9.467, 21.779], [7.862, 5.96, 21.584], [7.857, 9.462, 21.584], [6.482, 1.988, 17.882], [3.867, 9.465, 23.176], [2.774, 7.299, 15.355], [5.336, 5.966, 21.777], [5.021, 7.715, 23.596], [6.643, 4.126, 19.922], [2.609, 9.465, 21.593], [2.747, 0.294, 15.621], [1.345, 4.28, 19.98], [2.638, 2.82, 19.422], [9.96, 3.206, 15.591], [7.827, 7.714, 23.537], [6.578, 0.641, 19.981], [6.896, 3.262, 15.432], [1.204, 7.718, 22.077], [0.994, 0.662, 14.638], [2.576, 0.715, 23.547], [9.67, 10.127, 14.765], [1.503, 7.794, 19.836], [3.873, 5.965, 23.173], [8.532, 5.949, 15.652], [6.456, 4.216, 22.07], [4.316, 9.782, 18.962], [10.267, 7.718, 23.6], [5.023, 4.216, 23.598], [2.579, 7.718, 23.548], [1.587, 4.868, 14.716], [9.671, 0.41, 16.565], [9.115, 9.465, 23.168], [2.612, 5.969, 21.592], [0.085, 2.467, 21.779], [5.331, 9.467, 21.78], [4.298, 1.698, 19.151], [9.117, 2.466, 23.169], [7.811, 9.368, 19.427], [10.383, 1.419, 18.046], [5.019, 0.716, 23.6], [2.374, 9.545, 19.287], [7.826, 0.718, 23.533], [10.266, 0.716, 23.597], [1.042, 2.73, 14.555], [9.042, 0.656, 19.371], [7.828, 4.218, 23.546], [6.611, 7.697, 19.948], [6.448, 0.717, 22.068], [7.859, 2.474, 21.585], [5.747, 5.927, 19.256], [0.088, 5.968, 21.784], [10.27, 4.214, 23.599], [1.415, 0.762, 19.819], [1.202, 0.717, 22.075], [9.117, 5.964, 23.171], [2.007, 10.013, 17.359], [8.647, 0.687, 13.447], [6.451, 7.717, 22.067], [3.886, 4.45, 19.296], [2.478, 5.98, 19.468], [1.966, 5.65, 17.42], [4.081, 6.986, 18.971], [2.611, 2.463, 21.593], [7.482, 7.548, 16.527], [5.333, 2.467, 21.779], [8.339, 4.047, 16.327], [6.712, 5.906, 17.561], [9.133, 6.763, 13.658], [5.916, 8.19, 15.36], [5.331, 0.614, 18.158], [4.578, 0.694, 16.607], [6.276, 10.354, 13.712], [4.195, 4.964, 15.669], [2.98, 2.244, 15.063], [5.203, 3.162, 14.118], [9.026, 3.036, 18.135], [8.57, 8.507, 15.086], [0.658, 3.025, 12.677], [1.595, 2.45, 17.767], [2.659, 5.701, 15.816], [6.56, 9.802, 17.845]]}, "structure_after_r2SCAN": {"cell_angstrom": [10.5, 10.5, 29.0], "elements": "O O O O O O O O Si O Si O O O Si O Si O O Si O Si O O Si Si Si O O O Si O O O Si O Si O O O Si O O O O O O O O Si Si Si Si O Si O O O O Si O O Si O Si O Si O O O Si Si Hf O O Hf Hf O O O O Hf O O O O O Hf O Hf O O O O Hf O O Hf O Hf O Hf O O O O O O Hf O O O O Hf Hf Hf O Hf O O Hf O O O Hf O Hf O O O Hf Hf O O Hf O Hf O O O Hf O Hf O Y O Tc O O O O Y O O O O Tc O", "tags": "00101010110110110010100000011110010101010110100010100010111100111010101121212222121221211112112121121212221122221211212211212212212211211112121111111111111111", "positions_angstrom": [[5.346, 7.885, 5.719], [6.791, 5.822, 6.12], [9.154, 9.475, 9.631], [0.037, 2.566, 6.935], [7.402, 6.608, 12.112], [3.437, 4.273, 8.354], [10.483, 7.207, 11.64], [1.665, 0.792, 5.967], [5.186, 8.975, 13.967], [7.252, 0.616, 10.882], [1.586, 2.216, 6.729], [7.436, 4.716, 10.31], [1.479, 9.984, 9.78], [2.336, 8.826, 7.465], [8.262, 0.392, 9.613], [4.234, 2.401, 9.93], [7.77, 0.373, 6.567], [4.191, 5.452, 6.095], [5.949, 4.501, 12.577], [1.474, 7.513, 7.942], [5.404, 1.803, 12.384], [8.383, 5.905, 6.389], [7.542, 0.557, 8.163], [5.347, 9.317, 7.915], [9.937, 8.491, 6.179], [5.214, 8.133, 9.03], [2.143, 9.734, 6.104], [1.604, 5.243, 11.513], [5.255, 8.104, 12.554], [3.864, 8.588, 9.844], [10.452, 10.299, 10.251], [5.153, 6.782, 8.114], [8.458, 3.424, 8.254], [3.189, 3.032, 12.198], [2.932, 2.97, 9.169], [7.724, 9.036, 12.145], [5.375, 6.476, 6.517], [8.692, 4.688, 12.787], [8.534, 5.994, 8.014], [3.442, 0.363, 11.299], [9.028, 3.075, 6.756], [0.291, 8.399, 13.864], [9.97, 5.176, 9.89], [8.937, 9.77, 6.268], [2.254, 8.578, 11.872], [9.098, 7.178, 5.642], [3.725, 9.862, 5.663], [1.899, 6.135, 7.162], [9.699, 1.229, 9.925], [8.52, 4.809, 9.124], [6.619, 7.947, 11.704], [2.922, 4.879, 6.923], [5.168, 9.394, 6.287], [10.449, 7.977, 7.633], [0.721, 8.538, 12.328], [0.84, 8.941, 5.4], [6.385, 7.997, 10.104], [1.658, 3.137, 10.132], [0.01, 9.92, 11.844], [1.737, 3.623, 11.661], [6.382, 10.398, 5.854], [2.355, 1.893, 8.115], [2.821, 9.516, 10.658], [3.671, 9.524, 14.179], [7.271, 0.104, 12.486], [8.192, 1.866, 6.059], [4.142, 1.836, 11.447], [2.261, 3.598, 6.131], [1.451, 7.029, 9.501], [8.988, 4.465, 5.904], [0.605, 6.11, 10.55], [7.34, 4.928, 11.955], [3.618, 2.365, 22.848], [8.523, 8.142, 17.851], [2.329, 4.118, 23.218], [7.373, 2.291, 19.198], [0.952, 4.117, 21.748], [-0.17, 9.367, 21.451], [7.61, 5.86, 21.257], [7.604, 9.362, 21.257], [6.262, 1.827, 17.55], [3.614, 9.365, 22.848], [2.676, 7.244, 15.059], [5.083, 5.866, 21.45], [4.768, 7.615, 23.269], [6.371, 4.023, 19.602], [2.356, 9.365, 21.265], [2.62, 0.159, 15.35], [1.112, 4.168, 19.647], [2.437, 2.712, 19.089], [9.81, 3.178, 15.493], [7.574, 7.614, 23.209], [6.305, 0.519, 19.658], [6.748, 3.301, 15.292], [0.951, 7.618, 21.75], [0.84, 0.612, 14.457], [2.323, 0.615, 23.22], [9.528, 10.063, 14.566], [1.301, 7.703, 19.521], [3.62, 5.865, 22.846], [8.491, 5.946, 15.556], [6.203, 4.117, 21.743], [4.185, 9.59, 18.677], [10.015, 7.618, 23.273], [4.77, 4.116, 23.27], [2.326, 7.618, 23.221], [1.438, 4.836, 14.481], [9.506, 0.307, 16.374], [8.863, 9.365, 22.841], [2.36, 5.869, 21.264], [-0.168, 2.368, 21.452], [5.079, 9.367, 21.453], [3.993, 1.508, 18.692], [8.865, 2.366, 22.841], [7.644, 9.28, 19.143], [10.146, 1.394, 17.82], [4.766, 0.616, 23.272], [2.207, 9.434, 18.982], [7.573, 0.618, 23.206], [10.013, 0.616, 23.27], [0.919, 2.651, 14.516], [8.778, 0.593, 19.108], [7.576, 4.119, 23.218], [6.373, 7.61, 19.623], [6.196, 0.617, 21.74], [7.606, 2.374, 21.258], [5.539, 5.846, 18.942], [-0.165, 5.868, 21.457], [10.017, 4.115, 23.272], [1.163, 0.635, 19.474], [0.949, 0.617, 21.748], [8.864, 5.864, 22.844], [1.927, 9.837, 17.054], [8.467, 0.725, 13.376], [6.199, 7.617, 21.74], [3.639, 4.332, 18.97], [2.245, 5.877, 19.159], [1.658, 5.679, 17.12], [3.849, 6.852, 18.588], [2.358, 2.363, 21.266], [7.357, 7.531, 16.346], [5.08, 2.367, 21.452], [8.188, 4.069, 16.196], [6.589, 5.818, 17.301], [9.161, 6.64, 13.611], [5.735, 8.097, 15.208], [5.167, 0.405, 17.838], [4.5, 0.407, 16.249], [6.111, 10.278, 13.607], [3.996, 4.881, 15.582], [2.873, 2.15, 14.926], [5.074, 3.207, 14.01], [8.796, 2.999, 17.964], [8.422, 8.44, 14.875], [0.643, 2.983, 12.622], [1.373, 2.364, 17.43], [2.487, 5.679, 15.585], [6.45, 9.608, 17.508]]}, "run_times": ["melt and quench of 2 cells with the learned potential PET-MAD, 64 runs (158 atoms): 2,080 to 5,128 s each on 4 vCPUs (AMD EPYC, Intel Xeon).", "r²SCAN relaxation, 128 runs (158 atoms): 125 to 677 s each on 16 vCPUs (AMD EPYC, Intel Xeon).", "HSE06 single point, 3 runs (158 atoms): 720 to 1,061 s each on 16 vCPUs (AMD EPYC)."]}